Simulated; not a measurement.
{"formula": "Y4Zr3O12", "space_group": "P-1", "property": "point defect", "of": {"defect": "O vacancy", "site": ["O", "2i", 0.1716, 0.4303, 0.5746]}, "method": {"name": "DD-RSH-CAM supercell at one k-point, with the atoms held where r²SCAN left them after a search in PBEsol, and corrected for its size", "program": "VASP 6.6.1, with our DFT code for the band gap and the permittivities, and pydefect 0.10.1 for the correction", "known_error": "Seven anion vacancies' levels were 0.2 eV from measured ones on average."}, "notes": ["The remaining notes are on the crystal's structure and ground state.", "The gap in r²SCAN is typically 20 to 30% too narrow, by our tests."], "caution": "Some of these results are doubtful; see the notes after them.", "values": {"host_band_gap_eV": 7.16, "stable_charges": [2, 1, 0, -2], "further_charges_may_be_stable": true, "transition_levels": [{"charges": "+2/+1", "above_valence_band_eV": 4.75, "below_conduction_band_eV": 2.41}, {"charges": "+1/0", "above_valence_band_eV": 5.07, "below_conduction_band_eV": 2.09}, {"charges": "0/-2", "above_valence_band_eV": 6.12, "below_conduction_band_eV": 1.04}]}, "structure": {"cell": {"a": 6.318, "b": 6.37, "c": 6.552, "alpha": 99.88, "beta": 98.48, "gamma": 99.61}, "sites": [["Y", "2i", 0.3027, 0.1345, 0.6097], ["Y", "2i", 0.3871, 0.6996, 0.8659], ["Zr", "1a", 0, 0, 0], ["Zr", "2i", 0.1518, 0.6025, 0.3301], ["O", "2i", 0.0224, 0.6788, 0.8823], ["O", "2i", 0.0787, 0.9126, 0.3046], ["O", "2i", 0.1716, 0.4303, 0.5746], ["O", "2i", 0.3138, 0.0662, 0.9406], ["O", "2i", 0.4114, 0.8115, 0.5657], ["O", "2i", 0.4137, 0.5837, 0.1795]], "relaxed_in": "r²SCAN", "starting_structure": "a calculated one from the Materials Project"}, "ground_state": {"method": "r²SCAN", "program": "our DFT code", "energy_above_hull_meV_per_atom": 0, "magnetic_order": "none"}, "notes_on_the_results": {"notes": ["Charges from +2 to −4 were calculated, in a supercell of 76 atoms whose images lie 9.7 Å apart. There, at one mean-value k-point, away from Γ, VASP relaxed 18 defect structures with PBEsol, and then, with r²SCAN, the best at each charge that the defect held. A relaxation stops, often at its first step in the second functional, once it is predicted to gain under 4 meV more in the first or 8 meV in the second, and that gain is counted. One that runs out of steps may have up to 50 meV left. The size correction (after Kumagai and Oba) uses a static permittivity of 17 to 22 by axis. Of three sites it is on the one that is lowest at a charge of +2, by 0.33 and 0.56 eV in PBEsol. Its other charges were started only there, and on another site its levels may differ. Of the six sites that O has, only three were calculated.", "VASP then ran DD-RSH-CAM on seven of the defect's structures and on the perfect cell, with the atoms held. Those are the states that were stable in r²SCAN or might become so, and the hybrid hasn't tested any other charge. The valence-band top is the perfect cell's highest level, moved by r²SCAN's step from its k-point to the true top, and the gap of 7.2 eV is DD-RSH-CAM's by our DFT code. DD-RSH-CAM's share of exact exchange falls from 100% at short range to 24% at long range, which is the inverse of the crystal's electronic permittivity, and is half way between at 0.3 Å. Where a band edge is made of d levels whose shell isn't full, DD-RSH-CAM's gap can be far too wide: by 1 to 3 eV in the monoxides from MnO to NiO (Liu et al., 2020, J. Phys.: Condens. Matter 32, 015502). In our tests it is 0.7 eV too wide in TiO₂, whose shell is empty, and in LiCoO₂, whose cobalt has no moment, it is 6.5 eV where HSE06 gives 4.2.", "The study in r²SCAN has these doubts. A charge more negative than −2 would be unusual for this defect, and isn't counted. Whether a charge more negative than −2 is stable isn't known, since that turns on an energy that this method can't give. The hybrid ran only on its structures, so a level beside a charge of −3 isn't settled here either.", "As the Fermi level rises through the gap, the defect's charge seems to go from +2 to +1, then 0, then −2, then −3, then −4. (+2/+1) lies 4.75 eV above the valence-band top and 2.41 eV below the conduction-band bottom. (+1/0) lies 5.07 eV above the valence-band top and 2.09 eV below the conduction-band bottom. (0/−2) lies 6.12 eV above the valence-band top and 1.04 eV below the conduction-band bottom. It takes more than one electron at once, but there the charge −1 lies 0.04 eV higher, so near that a negative U isn't shown. (−2/−3) isn't settled, and came out 6.34 eV above the valence-band top and 0.81 eV below the conduction-band bottom. (−3/−4) isn't settled, and came out 6.55 eV above the valence-band top and 0.61 eV below the conduction-band bottom.", "Counting from the valence-band top, the study from r²SCAN's energies, in HSE06's gap of 5.8 eV, has (+2/+1) at 3.85 eV; (+1/0) at 4.23 eV; (0/−1) at 5.06 eV; (−1/−2) at 5.10 eV; (−2/−3) at 5.37 eV; (−3/−4) at 5.56 eV. That puts (+2/+1) 1.98 eV, (+1/0) 1.59 eV, (0/−1) 0.76 eV, (−1/−2) 0.73 eV, (−2/−3) 0.46 eV and (−3/−4) 0.26 eV below HSE06's conduction-band bottom. Not all of that study's levels are settled.", "At a charge of +2, its 2 nearest Zr (at first 2.09 to 2.21 Å away) move by 0.1 to 0.5 Å outwards, and its 2 nearest Y (at first 2.21 to 2.40 Å away) move about 0.1 Å outwards. At a charge of +1, with one unpaired electron and 71% of the atoms' spin on two Y and two Zr, its 2 nearest Zr (at first 2.09 to 2.21 Å away) move by up to 0.4 Å outwards, and its 2 nearest Y (at first 2.21 to 2.40 Å away) move by under 0.05 Å on average. At a charge of 0, its 2 nearest Zr (at first 2.09 to 2.21 Å away) move by under 0.05 Å on average, and its 2 nearest Y (at first 2.21 to 2.40 Å away) move by under 0.05 Å on average. At a charge of −2, its 2 nearest Zr (at first 2.09 to 2.21 Å away) move about 0.1 Å inwards, and its 2 nearest Y (at first 2.21 to 2.40 Å away) move about 0.05 Å inwards. At a charge of −3, with one unpaired electron and 44% of the atoms' spin on one Zr, its 2 nearest Zr (at first 2.09 to 2.21 Å away) move by up to 0.2 Å inwards, and its 2 nearest Y (at first 2.21 to 2.40 Å away) move about 0.05 Å inwards.", "At a charge of −3 or −4 the defect has more electrons than its kind usually holds. The extra electrons may be trapped on the host's atoms beside it, and no run shows whether they would be lower if trapped far away."]}, "run_times": {"this_property": ["Our DFT code, r²SCAN DFPT permittivity and Born charges with their ground state (19 atoms, 48 k-points, further k-points of its own for the field's response): 25 s on 4 vCPUs (AMD EPYC 9R45).", "Our DFT code, RPA@r²SCAN dielectric matrix at one q-point with its ground state (19 atoms, 2 k-points, 1,051 empty bands, 150 eV screening cutoff): 25 s on 16 vCPUs (AMD EPYC).", "Our DFT code, DD-RSH-CAM single point (19 atoms, 3×3×3 k-mesh): 71 s on 16 vCPUs (Intel Xeon 6975P-C).", "Our DFT code, DD-RSH-CAM's screened stand-in single point with band energies (19 atoms, 3×3×3 k-mesh, bands at 8 k-points): 2.6 min on 16 vCPUs (Intel Xeon).", "Our DFT code, r²SCAN single point (19 atoms, 48 k-points): 14 s on 4 vCPUs (Intel Xeon).", "Our DFT code, HSE06 single point with band energies (19 atoms, 3×3×3 k-mesh, bands at 8 k-points): 1.9 min on 16 vCPUs (Intel Xeon).", "Our DFT code, r²SCAN single point with band energies (19 atoms, 100 k-points, bands at 4 k-points): 33 s on 4 vCPUs (Intel Xeon Platinum 8488C).", "Our DFT code, r²SCAN DFPT Γ-point phonons, permittivity and Born charges with their ground state (19 atoms, 48 k-points, further k-points of its own for the field's response): 32 s on 16 vCPUs (AMD EPYC).", "pydefect, finite-size charge corrections, 28 runs: 2 to 4 s each on 4 vCPUs (AMD EPYC), summing to 64 s.", "Its runs, timed or not, include those on the perfect crystal, and the semilocal search for the defect's structures."]}}